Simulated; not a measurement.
{"formula": "Sb2S3", "space_group": "Pnma", "property": "sound speeds, the Debye temperature, and rough estimates of the thermal conductivity", "method": {"name": "Christoffel's equation for sound, starting from the crystal as relaxed in BEEF-vdW", "program": "VASP 6.6.1", "run_in": "BEEF-vdW", "by_quantity": ["Debye temperature, longitudinal speed of sound, transverse speed of sound: BEEF-vdW, from the elastic constants"], "in_general": "The elastic constants, from strained cells in the ground state's own method, give the speeds and the Debye temperature. Cahill's model gives the conductivity of a glass, and Slack's formula a rough one for the crystal, with no scattering calculated and the anharmonicity guessed from Poisson's ratio. In our test on 51 measured crystals, with r²SCAN's elastic constants, Slack's was typically off by a factor of 2.6, either way. The ground state's own program gives the stresses. Our own scripts fit the elastic constants to them, and apply the published formulas."}, "notes": ["Its strongest bonds join up in one direction at most, so the forces between its chains, molecules, ions or lone atoms set most of its speeds. Vibrations, which are left out, would soften those forces."], "values": {"longitudinal_sound_speed_of_a_polycrystal_in_km/s": 2.7, "shear_sound_speed_of_a_polycrystal_in_km/s": 1.54, "Debye_mean_of_the_sound_speeds_in_km/s": 1.55, "highest_sound_speed_in_any_direction_in_km/s": 4.38, "lowest_sound_speed_in_any_direction_in_km/s": 0.83, "acoustic_impedance_of_a_polycrystal_in_MRayl": 11.1, "Debye_temperature_from_the_elastic_constants_in_K": 154, "least_lattice_thermal_conductivity_at_300_K_by_Cahill's_model_in_W/(m_K)": 0.35, "lattice_thermal_conductivity_at_300_K_by_Slack's_formula_in_W/(m_K)": 0.4}, "structure": {"cell": {"a": 12.157, "b": 3.896, "c": 11.547}, "sites": [["Sb", "4c", 0.0371, 0.25, 0.1727], ["Sb", "4c", 0.3608, 0.25, 0.9649], ["S", "4c", 0.0476, 0.25, 0.6211], ["S", "4c", 0.1983, 0.25, 0.3126], ["S", "4c", 0.3754, 0.25, 0.5611]], "relaxed_in": "BEEF-vdW", "starting_structure": "a measured one from the Crystallography Open Database"}, "notes_on_the_results": {"notes": ["Sound, from the elastic constants by VASP's BEEF-vdW: in a polycrystal 2.70 km/s lengthwise and 1.54 in shear, from a bulk modulus of 17.1 GPa, a shear modulus of 9.7 GPa and a density of 4.13 g/cm³. Its acoustic impedance is 11.1 MRayl.", "The three waves' speeds in km/s are 1.94, 1.51 and 0.83 along a; 4.38, 2.27 and 0.83 along b; 2.58, 2.27 and 1.51 along c. Over all directions they range from 0.83 to 4.38.", "Debye temperature: 154 K, from a mean speed of 1.55 km/s, which is over the single crystal's directions and weights the slowest waves most.", "Cahill's model gives 0.35 W/(m K) at 300 K for the conductivity that its lattice would have as a glass, which is roughly the least that it could have.", "Slack's formula gives 0.44 W/(m K) at 300 K, for 20 atoms in the primitive cell and a Grüneisen parameter of 1.55, which is only guessed from Poisson's ratio, 0.26. No scattering of phonons was calculated."]}, "run_times": {"this_calculation": ["The learned potential PET-OMat, finite-difference Hessian to precondition DFT's relaxation, 7 runs (20 atoms): 12 to 13 s each on 4 vCPUs (AMD EPYC), summing to 87 s.", "VASP, BEEF-vdW relaxation in a fixed cell for the elastic constants, 7 runs (20 atoms, 40 k-points): from 6.2 min (3 steps) to 19 min (8 steps) on 32 vCPUs, summing to 78 min.", "Together these used 42 vCPU-hours."]}}